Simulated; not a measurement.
{"formula": "Ba3Sc2MoO9", "space_group": "P-3m1", "property": "spin–orbit splittings at the band edges", "method": {"name": "r²SCAN with spin–orbit coupling", "program": "dft", "known_error": "In our tests on 11 semiconductors with no atom heavier than tellurium, r²SCAN's split-off energies were typically 5% under the measured ones (in Carrier and Wei, arXiv:cond-mat/0403409), while its gaps are usually too narrow, and its spin splittings have had only one test against measurement (Sakano et al., arXiv:1205.3005)."}, "notes": ["The bands, and so the gap, were made self-consistent with spin–orbit coupling, with no atom moved.", "The crystal has an inversion, which with time reversal keeps every level twofold, so no band's spins are split.", "The remaining notes are on the crystal's structure and ground state.", "The gap in r²SCAN is typically 20 to 30% too narrow, by our tests."], "structure": {"cell": {"a": 5.819, "c": 7.14}, "sites": [["Ba", "1a", 0, 0, 0], ["Ba", "2d", "1/3", "2/3", 0.326], ["Sc", "2d", "1/3", "2/3", 0.8433], ["Mo", "1b", 0, 0, 0.5], ["O", "3e", 0.5, 0, 0], ["O", "6i", 0.157, 0.843, 0.6545]], "relaxed_in": "r²SCAN", "starting_structure": "a guess, made by putting other elements into another crystal's structure, and relaxing or resizing it with learned potentials"}, "values": {"r²SCAN_gap_without_the_coupling_eV": 2.24, "r²SCAN_gap_with_the_coupling_eV": 2.23, "valence_top_at": "A", "conduction_bottom_at": "Γ", "valence_spin_splitting_meV": 0, "valence_spin_splitting_coefficient_α_eV_Å": 0, "conduction_spin_splitting_meV": 0, "conduction_spin_splitting_coefficient_α_eV_Å": 0}, "ground_state": {"method": "r²SCAN", "program": "dft", "energy_above_hull_meV_per_atom": 0, "magnetic_order": "none"}, "notes_on_the_results": {"notes": ["Without the coupling, the valence edge at A has three levels within 54 meV. With it, the second pair of levels there lies 42 meV lower than the first, and the third 68 meV lower. The closest fit to one threefold level has a split-off energy of 31 meV. That doesn't count as a value, since unrelated levels can fit so small an energy by chance.", "Without the coupling, the conduction edge isn't a threefold level that lies clear of the other bands, so it gets no split-off energy."]}, "run_times": {"this_property": ["r²SCAN+SOC single point with band energies (15 atoms, 4×4×4 k-mesh, with a search for the band edges over many further k-points): 11 s on 16 vCPUs (AMD EPYC)."]}}